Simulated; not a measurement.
{"material": "amorphous Ge₂₆Te₃₉Se₃₅", "family": "selector and phase-change alloys", "design": {"base": "Te", "second": "Ge", "second_percent": 26, "third": "Se", "third_percent": 35, "fourth": null, "fourth_percent": 0}, "nominal_atomic_percent": {"Ge": 26.0, "Se": 35.0, "Te": 39.0}, "method": "One cell of this glass, which learned potentials quenched from the melt and DFT then relaxed. One cell's values scatter about the glass's. The melts were cooled under a load, which was chosen to bring six trial glasses near their measured densities. So fast a quench leaves more disorder than a real glass has, and the composition may really crystallise or unmix. VASP then calculated the cells in r²SCAN+rVV10 at one k-point, without spin. A cell counts as relaxed if no force is over 0.15 eV/Å. A learned potential proposes how the ions follow a strain or a field, and directions in which it slides are pinned. That can leave one cell's modulus a fifth too high. The moduli are Voigt's averages, an upper bound. Neighbours are counted within 0.4 Å of the sum of their covalent radii but not across four-membered rings, and their means are over the atoms. The mean bond length averages each kind of bond's median. The formation energy is from the elements' crystals and molecules, whose runs had their own cutoff and k-meshes, with no correction. The electrons' responses are plain r²SCAN's. The spectrum is of independent electrons on a finer mesh, with the empty bands raised by HSE06's shift. Tauc's line is fitted where α is 100,000 to 400,000 per cm. The index is at 1550 nm, from that spectrum alone. The index leaves out the defects' absorption, below the Tauc gap or under 0.25 eV in r²SCAN. A nearly gapless cell's index can be a fifth from the others'.", "check_against_measurements": {"summary": "Against measurements on chalcogenide films and glasses, this method's mean error, and its root-mean-square error in a change, were: density 3% low and 4% (32 cases, and 1 with no value); Young's modulus 14% low and 20% (32 cases); index 7% high and 11% (18 cases); dielectric constant κ 4% high and 24% (8 cases, and 2 with no value); Tauc gap 22% low and 29% (27 cases). Over amorphous materials of all sorts, they were 1% high and 2% for 50 bond lengths, and 1% high and 13% for 53 coordination numbers. Between like materials the Tauc gap did no better than predicting no change. There were too few cases to judge dielectric constant κ. No formation energy or thermal conductivity was compared.", "properties": {"density": {"bar": "met", "least_change_taken_as_resolved": "10%"}, "Young's modulus": {"bar": "missed, with an error in a change of 20%, against a bar of 13% and 44% for predicting no change", "least_change_taken_as_resolved": "22%"}, "refractive index": {"bar": "missed, with an error in a change of 11%, against a bar of 3.5% and 22% for predicting no change", "least_change_taken_as_resolved": "13%"}, "mean bond length": {"bar": "missed, with an error in a change of 2.7% among films, against a bar of 2% and 22% for predicting no change", "least_change_taken_as_resolved": "4%"}, "mean coordination number": {"bar": "missed, with an error in a change of 13% (15% among films), against a bar of 10% and 69% for predicting no change", "least_change_taken_as_resolved": "17%"}}, "failed": {"Tauc gap, between like materials": "an error in a change of 29%, against a bar of 9% and 24% for predicting no change"}}, "atoms_in_the_cell": {"Ge": 26, "Se": 35, "Te": 39}, "density_g_per_cm3": 4.844, "youngs_modulus_gpa": 17.31, "mean_coordination": 2.52, "mean_bond_length_angstrom": 2.519, "formation_energy_ev_per_atom": -0.07, "bulk_modulus_gpa": 12.829, "shear_modulus_gpa": 6.788, "failures": [], "structure_from_the_learned_potential": {"cubic_cell_side_angstrom": 14.748, "positions_angstrom": {"Ge": [[13.098, 12.762, 1.822], [5.37, 10.912, 7.967], [6.629, 4.164, 13.542], [12.682, 11.96, 10.295], [5.031, 2.443, 12.76], [12.948, 6.85, 13.266], [10.677, 9.672, 7.306], [11.073, 14.644, 14.166], [4.231, 5.414, 11.435], [6.534, 10.26, 1.232], [13.061, 10.36, 7.255], [2.859, 5.879, 4.673], [2.404, 12.163, 1.792], [4.259, 13.448, 6.312], [2.106, 1.308, 7.653], [4.745, 6.827, 7.745], [9.493, 2.409, 8.341], [4.278, 11.539, 13.443], [1.783, 3.775, 13.789], [14.456, 10.843, 4.562], [5.114, 7.927, 2.652], [13.365, 5.197, 1.087], [7.741, 9.441, 4.838], [8.483, 1.228, 13.114], [9.943, 12.918, 9.019], [14.585, 4.117, 6.871]], "Se": [[0.298, 3.481, 11.965], [12.023, 4.771, 13.921], [10.247, 0.142, 11.971], [8.819, 3.552, 12.889], [4.328, 4.071, 4.841], [13.546, 12.408, 6.109], [13.083, 10.559, 2.671], [3.363, 6.855, 9.777], [3.002, 6.893, 2.486], [6.324, 8.64, 7.936], [6.341, 12.323, 6.297], [1.025, 0.952, 5.532], [4.418, 13.515, 2.04], [14.055, 10.275, 9.377], [9.075, 0.543, 0.604], [3.043, 5.764, 13.479], [6.402, 12.086, 14.488], [14.08, 12.712, 12.048], [14.028, 7.428, 0.581], [12.175, 13.738, 8.769], [10.424, 11.336, 10.807], [3.194, 13.552, 12.839], [5.176, 10.281, 3.202], [4.3, 3.18, 10.638], [14.239, 8.855, 5.86], [2.969, 10.377, 0.288], [3.279, 1.986, 14.274], [9.17, 11.519, 7.223], [6.02, 8.1, 0.419], [6.383, 6.118, 12.168], [4.42, 0.721, 7.592], [3.121, 7.65, 6.237], [11.244, 8.355, 12.503], [3.055, 11.669, 7.53], [12.959, 1.26, 14.677]], "Te": [[6.195, 3.971, 1.352], [12.931, 5.969, 7.528], [10.461, 2.858, 2.04], [0.353, 5.162, 4.536], [11.37, 12.145, 14.723], [12.332, 0.015, 3.293], [6.186, 0.187, 12.514], [0.723, 3.679, 1.393], [8.224, 0.157, 8.989], [8.837, 10.557, 2.456], [9.896, 2.69, 5.736], [9.153, 7.839, 13.862], [5.758, 4.413, 7.077], [6.378, 11.706, 10.261], [8.577, 4.951, 2.234], [14.566, 6.99, 11.233], [0.6, 13.829, 1.001], [6.865, 6.976, 4.223], [13.587, 1.705, 6.694], [14.075, 10.586, 13.477], [11.918, 4.956, 3.252], [8.107, 14.083, 3.88], [10.272, 8.304, 5.176], [8.974, 6.289, 7.37], [1.317, 8.978, 12.485], [8.03, 4.428, 9.337], [10.189, 8.281, 1.585], [2.947, 12.889, 10.237], [11.824, 2.364, 9.571], [2.216, 10.889, 4.039], [10.527, 13.406, 4.921], [1.93, 3.828, 8.322], [10.086, 8.052, 9.239], [11.985, 5.045, 9.965], [0.884, 14.51, 9.454], [3.901, 0.109, 4.112], [14.368, 1.083, 12.425], [4.787, 9.836, 11.534], [7.421, 1.844, 5.087]]}}, "structure_relaxed_by_dft": {"cubic_cell_side_angstrom": 14.889, "positions_angstrom": {"Ge": [[13.212, 12.788, 1.775], [5.361, 11.09, 8.024], [6.664, 4.216, 13.67], [12.942, 12.114, 10.289], [5.087, 2.473, 12.893], [13.13, 6.931, 13.338], [10.747, 9.632, 7.434], [11.244, 14.796, 14.293], [4.243, 5.434, 11.519], [6.521, 10.319, 1.266], [13.117, 10.35, 7.286], [2.843, 6.068, 4.809], [2.396, 12.197, 1.831], [4.375, 13.653, 6.316], [2.095, 1.343, 7.71], [4.693, 7.049, 7.88], [9.748, 2.324, 8.631], [4.281, 11.596, 13.57], [1.816, 3.744, 13.873], [14.463, 10.848, 4.512], [5.209, 7.978, 2.788], [13.549, 5.238, 1.003], [7.867, 9.615, 4.872], [8.617, 1.263, 13.332], [10.162, 13.012, 9.071], [14.653, 4.21, 6.867]], "Se": [[0.277, 3.41, 12.098], [12.137, 4.874, 14.005], [10.339, 0.145, 12.127], [8.883, 3.602, 13.096], [4.458, 4.35, 4.976], [13.455, 12.384, 6.051], [13.169, 10.56, 2.557], [3.328, 6.911, 9.898], [3.082, 6.955, 2.594], [6.321, 8.821, 8.175], [6.45, 12.506, 6.409], [1.054, 1.031, 5.566], [4.418, 13.537, 2.101], [14.244, 10.375, 9.353], [9.264, 0.53, 0.652], [3.039, 5.767, 13.55], [6.381, 12.155, 14.678], [14.401, 12.8, 12.024], [14.43, 7.382, 0.413], [12.365, 13.87, 8.751], [10.703, 11.524, 10.897], [3.323, 13.661, 12.855], [5.177, 10.357, 3.249], [4.273, 3.177, 10.769], [14.278, 8.868, 5.832], [2.929, 10.445, 0.262], [3.317, 1.961, 14.379], [9.336, 11.576, 7.335], [6.057, 8.126, 0.513], [6.402, 6.147, 12.247], [4.432, 0.846, 7.556], [3.061, 7.857, 6.374], [11.483, 8.611, 12.835], [3.102, 11.921, 7.508], [13.141, 1.26, 14.836]], "Te": [[6.323, 4.157, 1.362], [12.795, 5.906, 7.514], [10.728, 2.805, 2.183], [0.385, 5.258, 4.549], [11.565, 12.274, 14.725], [12.482, 14.76, 3.312], [6.318, 0.23, 12.767], [0.723, 3.66, 1.329], [8.388, 0.048, 9.096], [8.897, 10.668, 2.366], [10.048, 2.789, 6.035], [9.303, 7.889, 13.948], [5.71, 4.663, 7.236], [6.278, 11.887, 10.371], [8.843, 4.91, 2.1], [14.612, 7.035, 11.202], [0.605, 13.876, 1.046], [7.015, 7.128, 4.375], [13.699, 1.815, 6.469], [14.249, 10.64, 13.375], [12.098, 5.049, 3.192], [8.067, 14.491, 3.969], [10.285, 8.307, 5.281], [8.537, 6.313, 7.827], [1.324, 8.978, 12.416], [8.19, 4.267, 9.654], [10.09, 8.263, 1.641], [3.147, 13.199, 10.226], [12.096, 2.405, 9.859], [2.104, 10.898, 4.058], [10.469, 13.614, 4.89], [1.854, 3.888, 8.358], [10.055, 8.11, 9.445], [12.025, 5.109, 10.072], [0.895, 14.68, 9.491], [3.902, 0.087, 4.109], [14.584, 1.024, 12.652], [4.987, 9.875, 11.744], [7.557, 2.055, 5.338]]}}, "run_times": ["melt and quench on a learned NEP in LAMMPS, and an anneal on PET-MAD-S 1.6, 6 runs (100 atoms): 1,046 to 1,864 s each on 4 vCPUs (AMD EPYC).", "r²SCAN+rVV10 relaxation in VASP, 6 runs (100 atoms): 862 to 1,329 s each on 16 vCPUs (AMD EPYC, Intel Xeon).", "r²SCAN response to a field in VASP, with no result, 3 runs: 167 to 11,402 s each on 16 vCPUs (AMD EPYC, Intel Xeon).", "r²SCAN+rVV10 elastic constants in VASP, 6 runs (100 atoms): 848 to 1,336 s each on 16 vCPUs (AMD EPYC, Intel Xeon).", "HSE06 levels in VASP, 4 runs (100 atoms): 193 to 292 s each on 16 vCPUs (AMD EPYC, Intel Xeon).", "r²SCAN optical spectrum in VASP, 4 runs (100 atoms): 697 to 1,085 s each on 16 vCPUs (AMD EPYC, Intel Xeon).", "r²SCAN response to a field in VASP (100 atoms): 1,621 s on 16 vCPUs (Intel Xeon).", "r²SCAN+rVV10 force constants in VASP (100 atoms): 823 s on 16 vCPUs (Intel Xeon)."]}